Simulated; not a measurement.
{"formula": "TaV8W3", "space_group": "P3m1", "property": "Bader charges", "method": {"name": "r²SCAN, with Bader's analysis of the density", "program": "our DFT code", "known_error": "In our tests on over 100 crystals, our DFT code's and VASP's mean charges of an element differed by 0.01 e in the median, and by about 0.3 e at most, in perchlorates, where our DFT code's match a calculation with all the electrons."}, "notes": ["Sites are numbered by element in the order of the structure's list, and are given only where an element's atoms differ by 0.05 e or more.", "A Bader charge is not an oxidation state: in a salt it's usually smaller, and in an alloy it also counts how the atoms share the space.", "Our own script averages the atoms' charges, and gives any maximum of the density on a bond between two like atoms of a non-metal or metalloid to those atoms.", "Electrons between the atoms, as in an electride, count as an atom's unless the density has a maximum there.", "The values leave out spin–orbit coupling."], "structure": {"cell": {"a": 4.954, "c": 8.072}, "sites": [["Ta", "1a", 0, 0, 0], ["V", "1b", "1/3", "2/3", 0.0621], ["V", "1b", "1/3", "2/3", 0.5612], ["V", "3d", 0.164, 0.836, 0.3142], ["V", "3d", 0.5026, 0.4974, 0.8093], ["W", "1a", 0, 0, 0.6219], ["W", "1c", "2/3", "1/3", 0.1235], ["W", "1c", "2/3", "1/3", 0.5011]], "relaxed_in": "r²SCAN", "starting_structure": "a calculated one from the Alexandria database"}, "values": {"mean_charges_e": {"Ta": 0.54, "V": 0.2, "W": -0.7}, "charges_of_unlike_sites_e": {"V1": 0.09, "V2": 0.21, "V3": 0.23, "V4": 0.19, "W1": -0.66, "W2": -0.86, "W3": -0.59}, "mean_basin_volumes_Å3": {"Ta": 16.4, "V": 11.8, "W": 20.3}}, "ground_state": {"method": "r²SCAN", "program": "our DFT code", "energy_above_hull_meV_per_atom": 26, "magnetic_order": "none"}, "run_times": {"this_property": ["Our DFT code, r²SCAN single point with Bader charges (12 atoms, 600 k-points): 59 s on 4 vCPUs (AMD EPYC)."]}}